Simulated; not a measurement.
{"formula": "BaMg3Sn2", "space_group": "C2/m", "property": "orbital make-up of the electronic states", "method": {"name": "r²SCAN, with Löwdin's projections of the states", "program": "our DFT code", "known_error": "In our tests on 61 crystals, our DFT code and VASP agreed within 0.05 eV on a centre and 1 point on a share nine times in ten, but another choice of orbitals often changes a share by 10 to 60% of itself, and typically moves a centre by 0.1 eV, or by 0.3 for an early metal's d and 0.7 for a metal's p."}, "notes": ["Our DFT code projects the states on free atoms' orbitals, made orthogonal by Löwdin's method, and our own script averages over energy, so counts and shares are approximate.", "A shell's centre is the mean energy of the middle 80% of its filled states, over all its element's atoms, and its marks are the means around their 10% and 90% points. Its count includes its share of the bonds, so a formally empty shell has one too.", "Energies are from the Fermi level, and states are counted down to −17 eV. A shell may have gaps between its marks, so its centre is a mean and needn't be a level. Weight in a distant band can pull a mark far out, and the centre too.", "Densities of states are of both spins, and are converged to about 5%, except beside narrow peaks and in dips. Those at the Fermi level are averaged over about 0.1 eV, so beside a steep edge they take in its tail.", "The empty d shell of Ba is projected on for the shares, and not for the counts.", "The d shell of Ba is wide enough to take in part of the neighbours' states, so its weight at the Fermi level can be too high.", "These states are calculated without spin–orbit coupling, which would split Ba 5p and Sn 5p."], "caution": "Some of these results are doubtful; see the notes after them.", "values": {"filled_shells": {"Ba 5p": {"electrons_per_atom": 6.0, "centre_eV": -14.3, "lower_mark_eV": -14.4, "upper_mark_eV": -14.2}, "Sn 5s": {"electrons_per_atom": 1.7, "centre_eV": -7.51, "lower_mark_eV": -8.7, "upper_mark_eV": -3.8}, "Sn 5p": {"electrons_per_atom": 4.2, "centre_eV": -2.27, "lower_mark_eV": -4.5, "upper_mark_eV": -0.8}}, "states_at_the_fermi_level_per_eV_per_atom": 0.24, "mean_states_per_eV_per_atom_in_ranges_from_the_fermi_level": {"−1.5 to 0 eV": 0.38, "−0.3 to 0 eV": 0.22, "0 to 0.3 eV": 0.22, "0 to 1.5 eV": 0.41}, "shares_at_the_fermi_level_percent": {"Sn 5p": 36, "Ba 5d": 15, "Sn 5s": 5, "the rest": 44}, "states_at_the_fermi_level_per_eV_per_atom_of_its_element": {"Ba 5d": 0.22, "Sn 5s": 0.032, "Sn 5p": 0.26}}, "structure": {"cell": {"a": 18.301, "b": 4.721, "c": 8.862, "beta": 115.18}, "sites": [["Ba", "4i", 0.1451, 0, 0.0613], ["Mg", "4i", 0.0449, 0, 0.382], ["Mg", "4i", 0.3179, 0, 0.5521], ["Mg", "4i", 0.4099, 0, 0.3398], ["Sn", "4i", 0.198, 0, 0.6875], ["Sn", "4i", 0.4846, 0, 0.8217]], "relaxed_in": "r²SCAN", "starting_structure": "a calculated one from the Alexandria database"}, "ground_state": {"method": "r²SCAN", "program": "our DFT code", "energy_above_hull_meV_per_atom": 16, "magnetic_order": "none"}, "notes_on_the_results": {"notes": ["Within 1.5 eV of the Fermi level the density of states, per eV and atom and averaged over about 0.1 eV, is highest (0.71) at −1.40 eV. It stays above half of that from −2.73 to −0.93 eV, which reaches beyond those 1.5 eV. Within 1.5 eV of the Fermi level it is lowest (0.21) at +0.05 eV.", "The rest of the states lies in shells that aren't named, such as most elements' outer s, or in no orbital, as between the atoms. At the Fermi level it is so large that the named shells are a poor description. Most metals' empty p shells aren't projected on, so their neighbours' counts and shares take in part of that weight."]}, "run_times": {"this_property": ["Our DFT code, r²SCAN single point with density of states, 2 runs (12 atoms, 320 k-points, 1,800-point k-mesh for the density of states): 73 to 80 s each on 16 vCPUs (AMD EPYC).", "Of these, the runs added for the analysis of the shells (methods run: r²SCAN) used 19 vCPU-minutes.", "Of these, the runs added for the analysis of the Fermi level (methods run: r²SCAN) used 21 vCPU-minutes.", "A calculation may also rest on runs that weren't added for it."]}}